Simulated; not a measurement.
{"formula": "TiV2N", "space_group": "P4/nmm", "property": "relaxed structure and formation energy", "method": {"name": "r²SCAN", "program": "dft", "known_error": "On magnetic metals in our tests, it missed measured formation enthalpies by 0.08 eV per atom and volumes by 2% on average. Its competing phases and elements may have used any of our builds. Put on one zero, their energies agreed within 0.13 meV per atom in nine of ten, but about one magnetic run in fifty ended in another state."}, "notes": ["A learned potential took the relaxation's first steps, and DFT finished it. No distortion of lower symmetry was looked for, except any that an order of spins or orbitals brings, so the crystal may be unstable against one.", "The hull is built from a list of measured and predicted phases of these elements, in the same method. Most of those were relaxed by a learned potential and then loosely by DFT, which in a few left the potential's cell as it was.", "In our tests the cohesive energies of 22 transition metals missed by 0.4 eV per atom on average, and a compound carries its elements' errors in proportion.", "The states at the Fermi level are averaged over about 0.1 eV.", "A label such as V1 counts that element's sites, in the structure's order.", "The formation energy is relative to ω-Ti (lower in r²SCAN than its usual form), bcc V and N₂ molecules.", "Our list of phases has no other structure of this formula, so none was compared.", "r²SCAN can give a metal moments that are too large, or that the real one lacks, and can choose the wrong order."], "caution": "Some of these results are doubtful; see the notes after them.", "values": {"formation_energy_eV_per_atom": -1.007, "energy_above_hull_meV_per_atom": 5, "cohesive_energy_eV_per_atom": 5.71, "band_gap_eV": 0.0, "states_at_fermi_level_per_eV_per_atom": 0.62, "unenhanced_sommerfeld_coefficient_mJ_per_K2_per_mol_of_atoms": 1.45, "density_g_per_cm3": 5.79, "volume_Å3_per_atom": 11.74, "magnetic_order": "antiferromagnetic", "kind_of_order_is_decided_in_this_method": true, "net_moment_μB_per_formula_unit": 0.0, "dimensions_of_bonding": 3, "is_polar": false, "nearest_neighbours_Å": {"V–N": 1.97, "Ti–N": 2.06, "V–V": 2.56}, "neighbours": {"Ti": "5 N (1 at 2.06 and 4 at 2.13 Å), 5 V (4 at 2.93 and 1 at 3.42 Å) and 8 Ti (4 at 2.94 and 4 at 3.01 Å)", "V1": "13 V at 2.56 to 3.01 Å and 1 Ti at 3.42 Å", "V2": "1 N at 1.97 Å, 9 V (4 at 2.56, 1 at 2.89 and 4 at 3.01 Å) and 4 Ti at 2.93 Å", "N": "1 V at 1.97 Å and 5 Ti (1 at 2.06 and 4 at 2.13 Å) [NVTi₅ octahedron]"}, "lowest_mixture_of_other_formulas": [{"formula": "TiVN", "space_group": "P4/nmm", "share_of_atoms": 0.75, "formation_energy_eV_per_atom": -1.349, "structure_is_from": "our own calculations"}, {"formula": "V", "share_of_atoms": 0.25}], "energy_above_that_mixture_meV_per_atom": 5}, "structure": {"origin_choice": 2, "cell": {"a": 3.015, "c": 10.33}, "sites": [["Ti", "2c", 0.25, 0.25, 0.0977], ["V", "2c", 0.25, 0.25, 0.4285], ["V", "2c", 0.25, 0.25, 0.708], ["N", "2c", 0.25, 0.25, 0.8987]], "relaxed_in": "r²SCAN", "before_relaxation": {"source": "a calculated one from the Alexandria database", "space_group": "P4/nmm", "origin_choice": 2, "cell": {"a": 3.034, "c": 10.27}, "sites": [["Ti", "2c", 0.25, 0.25, 0.098], ["V", "2c", 0.25, 0.25, 0.4268], ["V", "2c", 0.25, 0.25, 0.7067], ["N", "2c", 0.25, 0.25, 0.8967]]}}, "notes_on_the_results": {"notes": ["Through its 5 N, Ti shares edges with 8 Ti, and corners with 4 Ti (Ti–N–Ti 178°). That count leaves out V.", "The relaxed crystal is itself among the listed phases, one from Alexandria.", "In its magnetic order, a distortion strains the crystal by up to 0.3%, which is averaged out in the structure that is given."]}, "run_times": {"relaxation_and_ground_state": ["The learned potential PET-OMat, first guess at the structure, which DFT may not use (8 atoms): 11 s on 4 vCPUs (AMD EPYC).", "r²SCAN single point, 15 runs: from 6 s (8 atoms, 128 k-points, spin-polarised) to 64 s (8 atoms, 972 k-points, spin-polarised) on 4 vCPUs, summing to 6.0 min.", "r²SCAN single point, 2 runs (spin-polarised): 13 s (16 atoms, 192 k-points, light settings) and 15 s (8 atoms, 972 k-points) on 16 vCPUs (AMD EPYC).", "r²SCAN relaxation, 2 runs (8 atoms, 392 k-points, spin-polarised): 15 s (5 steps) and 52 s (6 steps) on 4 vCPUs.", "r²SCAN relaxation (16 atoms, 196 k-points, spin-polarised, 8 steps): 23 s on 16 vCPUs (AMD EPYC).", "r²SCAN relaxation (8 atoms, 392 k-points, spin-polarised, 6 steps): 4 s on one H100 GPU.", "r²SCAN single point with band energies (16 atoms, 486 k-points, bands at 225 k-points, spin-polarised): 61 s on 4 vCPUs (AMD EPYC 9R45).", "Together these used 47 vCPU-minutes and 4 s of an H100."]}}